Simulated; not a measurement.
{"material": "amorphous SiO₂/largely crystalline HfO₂ with an oxide layer of 75% Dy and 25% Sn", "family": "dipole layers between amorphous silica and largely crystalline hafnia", "design": {"dopant": "Dy", "codopant": "Sn", "share": 25}, "added_cations_1e14_per_cm2": {"Dy": 5.44, "Sn": 1.81}, "method": "Learned potentials made this structure. NEP89 quenched the two films, and PET-MAD relaxed them, and then, with every mass set to 25 u, melted the middle of the stack at 5000 K, held it at 3200 K for 4.5 ps, cooled it to 1400 K in 9 ps and then to 100 K, and relaxed it. r²SCAN in our DFT code at 500 eV (PAW, Γ point, dipole correction) then relaxed it for up to 12 steps, towards 0.12 eV/Å. Atoms tagged 0 stayed where the potentials put them, and those tagged 2 moved as one body. The undoped stacks' and crystalline oxides' values were calculated beforehand in our DFT code, with the same PAW files. A threshold shift is the vacuum step of a blank, which is the same stack with a layer of HfO₂, less this stack's. The learned potential is poor for open 4f shells, so it melted Y in place of Dy, and only the DFT relaxation tells the two apart. There Dy is trivalent, with its 4f electrons held in the core, so their levels are left out of the gap.", "check_against_measurements": "This method missed its check: for six elements, differences between mean shifts were 0.32 V off, where 0.25 was allowed and predicting no change gives 0.44. That supports a large change's direction, and not its size. The other quantities are unchecked. Measured with Dy alone, in other stacks: about −0.25 V from a 1 nm cap, of which an unknown share reached the interface (Van Elshocht et al., Journal of Vacuum Science and Technology B 27, 209, 2009). No measured shift was compared for Sn.", "limits": "There is no silicon channel, gate metal or fixed charge, and the layer was put at the interface by hand. The potentials have no explicit long-range electrostatics. PET-MAD's energies favour large dipoles more than r²SCAN's do, so it probably exaggerates differences between layers. The slab's free faces can set its gap. The melt's height is fixed by an assumed volume for each oxide, which the added thickness mostly repeats.", "note": "This is one small glass. Its step scatters from glass to glass by 0.6 to 1.2 V, depending on the layer, so only the mean of many is a prediction. A state's shares are as our DFT code divides it among the atoms, and another division would give other shares.", "caution": "Some of these results are doubtful; see the notes after them.", "zero_of_the_shifts": "The blank only adds HfO₂ to HfO₂, which should shift nothing, yet its vacuum step lies 0.26 ± 0.05 V from that of the stack with no layer, for an unknown cause. So the zero of these shifts is unsure by about that much, and those from the blank were mostly more negative than the measured ones. This layer's mean shift is negative from the blank and positive from the stack with no layer, so the calculation doesn't show which way it moves a threshold.", "threshold_shift_of_all_cells_V": {"mean": -0.245, "standard_error": 0.073, "cells": 123, "mean_from_the_stack_with_no_layer": 0.01}, "r2SCAN": {"vacuum_step_hafnia_less_silica_eV": -0.019, "slab_gap_eV": 1.504, "highest_filled_state_shares": {"O": 0.95, "Si": 0.0, "Hf": 0.05, "Dy": 0.0, "Sn": 0.0}, "lowest_empty_state_shares": {"O": 0.57, "Si": 0.04, "Hf": 0.03, "Dy": 0.02, "Sn": 0.35}, "threshold_shift_V": -1.822, "largest_force_left_eV_per_angstrom": 1.321, "dopants": {"Dy": {"effective_coordination_number": 5.35, "oxygen_bond_angstrom": 2.257, "share_of_its_oxygens_on_Si": 0.3, "share_of_its_oxygens_on_Hf": 0.7}, "Sn": {"effective_coordination_number": 4.33, "oxygen_bond_angstrom": 2.006, "share_of_its_oxygens_on_Si": 0.25, "share_of_its_oxygens_on_Hf": 0.62}}, "Si_O_Si_bridges": 44, "oxygens_on_one_Si": 8, "O_O_bonds": 0}, "structure_from_the_learned_potentials": {"cell_angstrom": [10.5, 10.5, 30.0], "elements": "O Si O Si O O Si Si O Si O Si O O O O Si O O O O Si Si O O O Si O O O O O Si O O O O Si O O O O Si O O Si Si Si O O O Si O O Si O O O O O O Si Si O O O O O Si Si Si Si O Hf O O Hf O O O Hf Hf O O O Hf O Hf O Hf O O Hf O O O O Hf O O O O O Hf Hf O O Hf Hf O O Hf Hf O Hf O O Hf O O O O O O O O Hf O Hf O Hf O O O O O O Hf O O O Hf Hf Hf O Dy O O O O Dy O Dy O O O Dy Sn O Sn Dy O Dy O O", "tags": "001110000111110001010111100110010101011101101011111100110110000000000011112222222112121111212222121111112121222222222121111222211122121211112111111111111111111111111", "positions_angstrom": [[10.264, 2.8, 5.735], [2.263, 7.018, 7.279], [2.809, 2.881, 18.008], [6.003, 9.975, 12.964], [3.439, 8.405, 11.22], [3.798, 2.827, 8.524], [10.419, 5.594, 7.775], [8.931, 3.667, 6.244], [3.517, 6.931, 6.276], [9.095, 6.024, 12.379], [7.204, 1.258, 10.306], [3.6, 2.394, 10.068], [6.956, 3.567, 11.504], [4.595, 1.169, 10.353], [2.628, 7.058, 8.86], [5.298, 7.05, 8.1], [6.586, 6.3, 8.692], [9.93, 0.15, 14.236], [7.691, 7.498, 8.757], [9.051, 6.563, 10.845], [1.378, 5.684, 7.096], [9.912, 1.617, 13.62], [3.177, 9.2, 12.638], [9.237, 2.629, 10.279], [0.413, 0.075, 11.238], [4.754, 1.205, 6.583], [3.985, 2.627, 6.92], [6.086, 9.737, 11.337], [0.824, 1.99, 12.843], [5.816, 10.239, 8.553], [1.142, 0.468, 6.365], [9.909, 4.67, 12.561], [9.658, 3.0, 8.805], [2.804, 0.252, 12.339], [2.437, 2.69, 6.371], [2.107, 1.921, 10.463], [10.167, 6.987, 8.551], [6.447, 5.115, 11.672], [6.34, 5.742, 10.176], [4.605, 9.193, 13.448], [7.506, 3.908, 5.457], [1.024, 8.057, 10.655], [5.931, 0.305, 10.103], [3.308, 9.922, 7.675], [5.918, 0.986, 13.466], [5.055, 7.336, 6.513], [0.352, 9.436, 10.13], [9.053, 7.517, 9.588], [5.011, 5.358, 12.383], [8.618, 1.792, 12.624], [9.3, 9.078, 9.908], [3.499, 4.839, 12.044], [1.452, 8.335, 6.771], [1.031, 9.946, 8.772], [2.464, 7.337, 10.457], [3.89, 3.648, 11.007], [5.306, 8.948, 6.289], [2.609, 5.932, 11.217], [7.449, 3.206, 16.505], [5.923, 6.235, 5.647], [10.247, 4.506, 8.957], [1.723, 9.815, 7.35], [6.281, 4.722, 6.219], [6.855, 5.044, 7.708], [4.933, 3.802, 6.291], [8.547, 2.899, 7.626], [9.44, 5.187, 6.554], [0.447, 2.175, 8.22], [0.943, 2.064, 6.65], [4.836, 10.209, 7.248], [1.562, 1.092, 11.735], [7.979, 2.328, 11.247], [1.925, 5.83, 18.447], [0.858, 9.274, 19.159], [0.641, 6.354, 24.479], [0.636, 8.796, 24.541], [9.391, 2.408, 24.118], [2.387, 6.403, 22.52], [4.137, 6.353, 24.478], [2.388, 1.156, 22.536], [2.387, 7.649, 24.11], [0.075, 6.519, 17.176], [9.931, 2.765, 14.782], [9.388, 9.128, 22.727], [3.947, 7.363, 16.037], [5.89, 2.408, 24.118], [4.18, 2.435, 20.484], [5.708, 1.14, 20.451], [5.142, 0.698, 18.489], [2.572, 6.423, 20.313], [5.885, 6.407, 22.52], [7.317, 1.936, 19.284], [0.64, 4.99, 23.002], [2.388, 3.874, 22.721], [7.639, 8.796, 24.542], [0.639, 3.552, 24.537], [9.794, 2.385, 18.248], [9.388, 7.652, 24.111], [4.126, 10.419, 20.953], [4.306, 6.879, 19.151], [7.633, 4.993, 20.894], [9.526, 5.134, 18.542], [4.142, 5.22, 20.97], [9.224, 6.127, 20.284], [4.138, 10.242, 23.018], [0.558, 10.432, 20.889], [9.391, 6.404, 22.524], [6.964, 5.381, 16.664], [7.64, 10.244, 23.021], [5.89, 3.878, 22.723], [7.64, 1.11, 24.495], [2.389, 2.406, 24.119], [0.638, 10.242, 23.019], [9.392, 3.874, 22.719], [7.642, 4.99, 23.0], [0.642, 1.109, 24.495], [4.136, 8.794, 24.539], [9.368, 1.208, 20.134], [4.14, 1.108, 24.494], [0.67, 5.349, 20.797], [5.362, 4.931, 15.715], [3.497, 10.058, 16.146], [0.745, 2.376, 20.464], [5.89, 9.132, 22.731], [7.642, 3.553, 24.533], [5.889, 1.16, 22.536], [5.888, 7.65, 24.11], [9.527, 10.261, 18.819], [2.335, 8.347, 15.653], [8.932, 5.388, 16.019], [4.138, 4.99, 23.002], [2.387, 9.129, 22.728], [7.636, 0.123, 20.931], [9.389, 1.155, 22.538], [2.219, 0.303, 18.75], [7.637, 6.356, 24.473], [1.315, 8.437, 17.352], [9.474, 3.449, 16.597], [10.026, 7.609, 19.098], [7.457, 7.304, 19.814], [4.138, 3.551, 24.535], [6.699, 1.551, 17.426], [2.526, 1.354, 20.508], [5.896, 6.012, 20.151], [6.013, 5.015, 18.401], [8.087, 8.677, 18.19], [7.482, 5.839, 12.672], [6.684, 7.382, 16.806], [7.004, 9.097, 13.914], [7.142, 10.231, 16.796], [3.938, 5.584, 17.376], [2.709, 4.433, 13.364], [0.752, 4.857, 14.211], [9.332, 8.006, 16.538], [5.017, 1.963, 16.236], [2.108, 8.586, 13.649], [5.561, 8.911, 15.757], [3.493, 1.135, 17.38], [1.185, 6.672, 15.464], [5.324, 2.878, 14.368], [0.968, 3.816, 18.878], [2.01, 8.23, 20.319], [9.071, 8.737, 14.534], [0.742, 4.398, 16.576], [9.741, 7.101, 13.374]]}, "structure_after_r2SCAN": {"cell_angstrom": [10.5, 10.5, 30.0], "elements": "O Si O Si O O Si Si O Si O Si O O O O Si O O O O Si Si O O O Si O O O O O Si O O O O Si O O O O Si O O Si Si Si O O O Si O O Si O O O O O O Si Si O O O O O Si Si Si Si O Hf O O Hf O O O Hf Hf O O O Hf O Hf O Hf O O Hf O O O O Hf O O O O O Hf Hf O O Hf Hf O O Hf Hf O Hf O O Hf O O O O O O O O Hf O Hf O Hf O O O O O O Hf O O O Hf Hf Hf O Dy O O O O Dy O Dy O O O Dy Sn O Sn Dy O Dy O O", "tags": "001110000111110001010111100110010101011101101011111100110110000000000011112222222112121111212222121111112121222222222121111222211122121211112111111111111111111111111", "positions_angstrom": [[10.264, 2.8, 5.735], [2.263, 7.018, 7.279], [2.689, 2.771, 17.334], [5.776, 10.401, 12.896], [3.473, 8.532, 11.062], [3.798, 2.827, 8.524], [10.419, 5.594, 7.775], [8.931, 3.667, 6.244], [3.517, 6.931, 6.276], [9.109, 6.427, 12.509], [6.934, 1.601, 10.127], [3.542, 2.419, 10.039], [7.148, 3.736, 11.616], [4.333, 1.034, 10.277], [2.628, 7.058, 8.86], [5.298, 7.05, 8.1], [6.586, 6.3, 8.692], [9.926, 0.237, 14.328], [7.691, 7.498, 8.757], [9.053, 6.634, 10.884], [1.378, 5.684, 7.096], [9.693, 1.607, 13.568], [3.103, 9.288, 12.482], [9.238, 2.598, 10.28], [0.336, 0.174, 11.162], [4.754, 1.205, 6.583], [3.985, 2.627, 6.92], [6.135, 10.014, 11.352], [0.616, 2.116, 12.816], [5.816, 10.239, 8.553], [1.142, 0.468, 6.365], [10.043, 5.164, 12.776], [9.658, 3.0, 8.805], [2.607, 0.342, 12.364], [2.437, 2.69, 6.371], [2.024, 2.205, 10.593], [10.167, 6.987, 8.551], [6.577, 5.247, 11.71], [6.34, 5.793, 10.204], [4.492, 9.412, 13.306], [7.506, 3.908, 5.457], [1.04, 8.082, 10.673], [5.823, 0.429, 10.034], [3.308, 9.922, 7.675], [5.389, 1.522, 13.004], [5.055, 7.336, 6.513], [0.341, 9.456, 10.128], [9.053, 7.53, 9.581], [5.118, 5.335, 12.444], [8.442, 1.59, 12.496], [9.3, 9.093, 9.878], [3.685, 4.775, 11.944], [1.452, 8.335, 6.771], [1.031, 9.946, 8.772], [2.485, 7.355, 10.46], [4.125, 3.736, 10.789], [5.306, 8.948, 6.289], [2.71, 5.98, 11.379], [7.17, 3.043, 16.131], [5.923, 6.235, 5.647], [10.247, 4.506, 8.957], [1.723, 9.815, 7.35], [6.281, 4.722, 6.219], [6.855, 5.044, 7.708], [4.933, 3.802, 6.291], [8.547, 2.899, 7.626], [9.44, 5.187, 6.554], [0.447, 2.175, 8.22], [0.943, 2.064, 6.65], [4.836, 10.209, 7.248], [1.417, 1.216, 11.72], [7.912, 2.377, 11.177], [1.803, 5.528, 18.168], [0.752, 8.923, 18.825], [0.501, 5.928, 24.127], [0.496, 8.37, 24.188], [9.251, 1.982, 23.766], [2.247, 5.977, 22.168], [3.996, 5.927, 24.125], [2.248, 0.73, 22.184], [2.247, 7.223, 23.757], [-0.056, 6.281, 16.899], [9.563, 2.835, 14.611], [9.247, 8.702, 22.375], [3.858, 7.232, 15.73], [5.75, 1.982, 23.766], [4.011, 1.993, 19.932], [5.546, 0.692, 20.09], [4.976, 0.288, 17.939], [2.435, 6.086, 20.05], [5.744, 5.981, 22.167], [7.043, 1.668, 18.96], [0.5, 4.564, 22.65], [2.248, 3.448, 22.369], [7.499, 8.37, 24.19], [0.498, 3.126, 24.184], [9.538, 2.114, 18.022], [9.248, 7.226, 23.758], [3.987, 9.999, 20.569], [4.183, 6.619, 18.895], [7.492, 4.599, 20.511], [9.454, 4.791, 18.24], [4.012, 4.813, 20.582], [9.087, 5.774, 20.0], [3.998, 9.816, 22.666], [0.434, 10.065, 20.55], [9.251, 5.978, 22.171], [6.716, 5.385, 16.147], [7.499, 9.818, 22.668], [5.75, 3.452, 22.371], [7.499, 0.684, 24.143], [2.249, 1.98, 23.766], [0.498, 9.816, 22.667], [9.252, 3.448, 22.367], [7.502, 4.564, 22.648], [0.501, 0.683, 24.143], [3.996, 8.368, 24.186], [9.289, 0.857, 19.848], [3.999, 0.682, 24.142], [0.55, 4.973, 20.454], [5.095, 4.63, 15.166], [3.17, 9.853, 15.813], [0.644, 2.015, 20.116], [5.749, 8.706, 22.379], [7.502, 3.127, 24.181], [5.749, 0.734, 22.184], [5.747, 7.224, 23.757], [9.474, 9.978, 18.478], [2.172, 8.069, 15.304], [8.689, 5.307, 15.904], [3.998, 4.564, 22.649], [2.247, 8.703, 22.375], [7.496, -0.304, 20.48], [9.249, 0.729, 22.185], [2.012, 0.064, 18.368], [7.496, 5.93, 24.121], [1.226, 8.054, 17.042], [9.14, 3.377, 16.557], [9.894, 7.299, 18.869], [7.324, 6.946, 19.542], [3.998, 3.125, 24.182], [6.553, 1.363, 17.111], [2.382, 0.932, 20.196], [5.773, 5.646, 19.835], [5.863, 4.908, 17.9], [7.973, 8.45, 18.074], [7.499, 6.047, 12.756], [6.526, 7.323, 16.326], [6.778, 9.839, 14.012], [7.216, 10.077, 16.579], [3.722, 5.492, 17.115], [3.132, 3.83, 13.253], [0.873, 4.246, 14.153], [9.237, 7.807, 16.416], [4.802, 1.62, 15.734], [2.1, 8.383, 13.342], [5.311, 9.019, 15.657], [3.234, 0.94, 17.018], [1.187, 6.243, 15.178], [4.76, 2.908, 14.262], [0.882, 3.502, 18.567], [1.945, 7.912, 19.951], [8.701, 9.072, 14.744], [0.51, 4.118, 16.352], [9.424, 7.754, 13.298]]}, "notes_on_the_results": {"known_limit": "Where our DFT code holds a lanthanide's 4f shell in the core, it uses pslibrary's PAW files with an added f projector. That projector was set by agreement with VASP, so a repeat in VASP isn't wholly independent. "}, "run_times": ["melt and quench of 2 cells with the learned potential PET-MAD, 64 runs (165 atoms): 2,145 to 5,283 s each on 4 vCPUs (AMD EPYC, Intel Xeon).", "r²SCAN relaxation in our DFT code, 126 runs (165 atoms): 118 to 1,327 s each on 16 vCPUs (AMD EPYC, Intel Xeon).", "HSE06 single point in our DFT code, 4 runs (165 atoms): 868 to 1,175 s each on 16 vCPUs (AMD EPYC, Intel Xeon)."]}